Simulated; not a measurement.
{"formula": "Na2HgMnI6", "space_group": "R3", "property": "electric field gradients and quadrupole couplings", "method": {"name": "r²SCAN+U+rVV10 (U = 1.7 eV on Mn)", "program": "dft", "known_error": "These runs use the DFT code's usual PAW data, as the ground state did."}, "notes": ["The gradients are for atoms at rest. Vzz is the tensor's principal value of largest size. A coupling is the size of eQVzz/h, for the isotope's tabulated quadrupole moment Q (Stone, IAEA, INDC(NDS)-0833, 2021). A site's number counts its element's sites in the structure's order.", "Spin–orbit coupling is left out, which can move the gradients at and beside Hg and I. In our tests it moved some heavy elements' by next to nothing, and Bi's in Bi₂Se₃ by over half.", "We haven't compared a gradient at Hg with measurement, so the known error doesn't cover it.", "The gradients are those of the magnetic state, whose order, uneven filling of the orbitals or slight distortion can give a site a gradient or an asymmetry that the structure's symmetry forbids. Where it makes a site's atoms differ, the largest is given. An NQR line leaves out the hyperfine field of that order, which would split it.", "The remaining notes are on the crystal's structure and ground state.", "In our tests on five chlorides and bromides, the gap in r²SCAN with a U was up to 1.5 eV too narrow.", "With spin–orbit coupling a gap in r²SCAN+U+rVV10 is usually too narrow, so it needn't be nearer the real one than the gap without.", "r²SCAN+U+rVV10 can choose the wrong magnetic order, or give one to a crystal that really has none."], "caution": "Some of these results are doubtful; see the notes after them.", "values": {"sites": {"Na1": {"Vzz_1e21_V_per_m2": -0.032, "asymmetry": 0.01, "isotope": "23Na", "quadrupole_coupling_size_MHz": 0.081, "highest_NQR_line_MHz": 0.041}, "Na2": {"Vzz_1e21_V_per_m2": 0.012, "asymmetry": 0.01, "isotope": "23Na", "quadrupole_coupling_size_MHz": 0.03, "highest_NQR_line_MHz": 0.015}, "Hg": {"Vzz_1e21_V_per_m2": 0.47, "asymmetry": 0.01, "Vzz_axis": "along c", "isotope": "201Hg", "quadrupole_coupling_size_MHz": 4.39, "highest_NQR_line_MHz": 2.2}, "Mn": {"Vzz_1e21_V_per_m2": -0.186, "asymmetry": 0.0, "isotope": "55Mn", "quadrupole_coupling_size_MHz": 1.48, "highest_NQR_line_MHz": 0.445}, "I1": {"Vzz_1e21_V_per_m2": 19.8, "asymmetry": 0.97, "isotope": "127I", "quadrupole_coupling_size_MHz": 330, "highest_NQR_line_MHz": 87.8}, "I2": {"Vzz_1e21_V_per_m2": -19.3, "asymmetry": 0.67, "isotope": "127I", "quadrupole_coupling_size_MHz": 321, "highest_NQR_line_MHz": 89.7}}}, "structure": {"cell": {"a": 7.498, "c": 22.037}, "sites": [["Na", "3a", 0, 0, 0], ["Na", "3a", 0, 0, 0.4952], ["Hg", "3a", 0, 0, 0.1662], ["Mn", "3a", 0, 0, 0.8282], ["I", "9b", 0.0073, 0.6849, 0.9076], ["I", "9b", 0.0104, 0.354, 0.4182]], "relaxed_in": "r²SCAN+U+rVV10 (U = 1.7 eV on Mn)", "starting_structure": "a calculated one from the Alexandria database"}, "ground_state": {"method": "r²SCAN+U+rVV10", "program": "dft", "energy_above_hull_meV_per_atom": 46, "magnetic_order": "antiferromagnetic"}, "notes_on_the_results": {"notes": ["Where the asymmetry is near 1, Vzz's sign and axis say little.", "The remaining notes are on the crystal's structure and ground state.", "The spins lie 7.5 Å or more apart and hardly couple, so they would be paramagnetic at all but the lowest temperatures.", "The ground state's band edges weren't searched for again with spin–orbit coupling, so its gap with that may be too wide."]}, "run_times": {"this_property": ["r²SCAN+U+rVV10 single point with electric field gradients (20 atoms, 64 k-points, spin-polarised): 70 s on 16 vCPUs (Intel Xeon)."]}}